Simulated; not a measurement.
{"material": "amorphous Sb₄₂P₁₀Te₃₀Se₁₈", "family": "selector and phase-change alloys", "design": {"base": "Sb", "second": "Te", "second_percent": 30, "third": "Se", "third_percent": 18, "fourth": "P", "fourth_percent": 10}, "nominal_atomic_percent": {"P": 10.0, "Sb": 42.0, "Se": 18.0, "Te": 30.0}, "method": "One cell of this glass, which learned potentials quenched from the melt and DFT then relaxed. One cell's values scatter about the glass's. The melts were cooled under a load, which was chosen to bring six trial glasses near their measured densities. So fast a quench leaves more disorder than a real glass has, and the composition may really crystallise or unmix. The cells were relaxed in r²SCAN+rVV10 at one k-point, without spin, first by VASP and then more tightly by our DFT code, which moved this cell's atoms by up to 0.04 Å. The density, the neighbours, the spectrum and HSE06's levels are our DFT code's, of the cells as it left them. The moduli, the formation energy and any dielectric constant are VASP's, of the cells as VASP had left them. A cell counts as relaxed if no force is over 0.15 eV/Å. A learned potential proposes how the ions follow a strain or a field, and directions in which it slides are pinned. That can leave one cell's modulus a fifth too high. The moduli are Voigt's averages, an upper bound. Neighbours are counted within 0.4 Å of the sum of their covalent radii but not across four-membered rings, and their means are over the atoms. The mean bond length averages each kind of bond's median. The formation energy is from the elements' crystals and molecules, whose runs had their own cutoff and k-meshes, with no correction. The electrons' responses are plain r²SCAN's. The spectrum is our DFT code's, of independent electrons on a 2×2×2 mesh, with the empty bands raised by HSE06's shift. Tauc's line is fitted where α is 100,000 to 400,000 per cm. The index is at 1550 nm, from that spectrum alone. The index leaves out the defects' absorption, below the Tauc gap or under 0.25 eV in r²SCAN. From that cut up to the foot of the range of Tauc's fit, or to 0.2 eV above the cut if that is higher, ε₂ is capped by a curve of Tauc's form, (1 − cut/E)², which is scaled to meet the spectrum there, so that ε₂ falls to zero with no step. That shape is a choice. The cut, and the share of ε₂ that the cap keeps, are the whole glass's. A nearly gapless cell's index can be a fifth from the others'. In plain r²SCAN this cell's gap is 0.56 eV at Γ, but 0.35 eV on the spectrum's mesh, so a gap at Γ overstates its band gap.", "check_against_measurements": {"summary": "Against measurements on chalcogenide films and glasses, this method's mean error, and its root-mean-square error in a change, were: density 3% low and 4% (32 cases, and 1 with no value); Young's modulus 14% low and 20% (32 cases); index 7% high and 11% (18 cases); dielectric constant κ 4% high and 24% (8 cases, and 2 with no value); Tauc gap 22% low and 29% (27 cases). Over amorphous materials of all sorts, they were 1% high and 2% for 50 bond lengths, and 1% high and 13% for 53 coordination numbers. Between like materials the Tauc gap did no better than predicting no change. There were too few cases to judge dielectric constant κ. No formation energy or thermal conductivity was compared. The check didn't have the cap on the spectrum, or our DFT code's relaxation, spectra and levels, so the errors with those are untested.", "properties": {"density": {"bar": "met", "least_change_taken_as_resolved": "10%"}, "Young's modulus": {"bar": "missed, with an error in a change of 20%, against a bar of 13% and 44% for predicting no change", "least_change_taken_as_resolved": "22%"}, "refractive index": {"bar": "missed, with an error in a change of 11%, against a bar of 3.5% and 22% for predicting no change", "least_change_taken_as_resolved": "13%"}, "mean bond length": {"bar": "missed, with an error in a change of 2.7% among films, against a bar of 2% and 22% for predicting no change", "least_change_taken_as_resolved": "4%"}, "mean coordination number": {"bar": "missed, with an error in a change of 13% (15% among films), against a bar of 10% and 69% for predicting no change", "least_change_taken_as_resolved": "17%"}}, "failed": {"Tauc gap, between like materials": "an error in a change of 29%, against a bar of 9% and 24% for predicting no change"}}, "atoms_in_the_cell": {"P": 10, "Sb": 42, "Se": 18, "Te": 30}, "density_g_per_cm3": 5.574, "youngs_modulus_gpa": null, "mean_coordination": 2.6, "mean_bond_length_angstrom": 2.733, "formation_energy_ev_per_atom": -0.023, "refractive_index": 4.607, "tauc_gap_ev": 0.71, "bulk_modulus_gpa": null, "shear_modulus_gpa": null, "hse06_gap_between_levels_at_gamma_ev": 0.796, "failures": [], "structure_from_the_learned_potential": {"cubic_cell_side_angstrom": 14.617, "positions_angstrom": {"P": [[7.359, 3.23, 10.359], [13.752, 3.921, 8.82], [10.558, 3.003, 9.114], [9.847, 1.569, 7.554], [8.482, 0.667, 9.143], [14.552, 8.493, 13.273], [0.881, 3.824, 10.133], [9.272, 2.049, 10.692], [12.573, 2.172, 9.583], [6.439, 1.496, 9.231]], "Sb": [[3.371, 12.379, 1.613], [13.567, 0.899, 4.237], [1.114, 6.081, 11.361], [3.885, 5.681, 6.353], [13.336, 13.385, 13.794], [7.268, 9.694, 10.518], [12.949, 4.113, 1.028], [3.193, 9.888, 11.339], [6.495, 5.246, 3.485], [8.122, 8.057, 5.888], [3.354, 0.766, 9.813], [6.124, 1.342, 3.118], [5.738, 9.0, 1.802], [6.162, 13.417, 1.714], [1.032, 6.394, 6.26], [7.634, 7.8, 12.701], [3.531, 5.676, 14.225], [13.122, 8.274, 9.283], [6.668, 2.474, 12.745], [9.828, 14.251, 13.277], [10.802, 9.214, 6.399], [8.33, 3.295, 6.278], [3.816, 2.177, 12.337], [14.536, 7.816, 2.568], [13.695, 11.18, 4.489], [1.892, 4.051, 2.443], [9.748, 2.83, 3.018], [9.502, 10.841, 0.486], [0.874, 11.817, 12.558], [8.896, 12.711, 9.477], [10.648, 7.554, 0.903], [0.625, 0.58, 0.35], [4.988, 12.909, 8.726], [6.337, 12.292, 4.434], [4.337, 9.425, 7.219], [0.473, 2.971, 6.762], [1.092, 10.11, 0.35], [11.766, 13.586, 7.208], [9.964, 6.056, 9.478], [2.753, 3.318, 8.51], [0.664, 2.163, 12.406], [2.335, 12.64, 5.35]], "Se": [[13.172, 7.194, 0.025], [3.933, 3.379, 0.921], [6.069, 2.341, 7.164], [8.704, 5.511, 11.717], [7.614, 2.658, 1.416], [11.869, 9.444, 3.852], [1.024, 4.824, 13.732], [10.113, 8.482, 13.136], [2.352, 6.596, 2.238], [4.839, 11.862, 11.418], [3.56, 8.896, 13.716], [5.173, 7.21, 4.623], [4.128, 10.831, 4.335], [9.402, 12.409, 6.953], [13.43, 9.937, 11.99], [6.466, 10.858, 7.44], [10.015, 11.736, 12.707], [1.918, 13.98, 3.031]], "Te": [[5.06, 8.032, 9.774], [12.468, 2.52, 12.096], [13.235, 5.408, 3.594], [11.811, 1.501, 1.486], [2.6, 11.434, 8.325], [0.235, 0.125, 6.781], [11.456, 13.503, 10.215], [9.853, 8.976, 9.449], [6.767, 10.535, 14.268], [7.082, 14.32, 12.476], [9.329, 13.569, 1.387], [8.511, 0.645, 4.536], [13.464, 11.272, 7.345], [11.909, 2.802, 5.522], [7.628, 5.762, 7.872], [1.258, 8.903, 4.973], [13.116, 11.363, 1.134], [11.745, 13.37, 4.203], [0.739, 14.558, 10.475], [4.425, 14.36, 6.026], [10.282, 4.791, 0.392], [4.25, 4.842, 11.446], [12.812, 6.186, 11.143], [12.169, 6.799, 6.955], [6.626, 6.431, 0.885], [3.445, 3.406, 4.751], [1.355, 7.778, 8.691], [7.918, 9.949, 3.431], [2.842, 13.841, 13.786], [9.152, 6.213, 4.051]]}}, "structure_relaxed_by_dft": {"cubic_cell_side_angstrom": 14.705, "positions_angstrom": {"P": [[7.35, 3.277, 10.343], [13.839, 3.955, 8.792], [10.663, 3.038, 9.105], [9.931, 1.672, 7.492], [8.453, 0.778, 9.05], [14.637, 8.529, 13.318], [0.869, 3.816, 10.118], [9.298, 2.092, 10.618], [12.693, 2.164, 9.584], [6.423, 1.64, 9.152]], "Sb": [[3.238, 12.575, 1.873], [13.663, 0.952, 4.27], [1.155, 6.065, 11.374], [3.891, 5.719, 6.407], [13.45, 13.368, 13.92], [7.33, 9.747, 10.644], [13.044, 4.06, 1.057], [3.248, 9.806, 11.39], [6.538, 5.258, 3.499], [8.191, 8.139, 5.884], [3.414, 0.761, 9.865], [6.103, 1.27, 3.147], [5.819, 9.041, 1.848], [6.019, 13.391, 1.846], [1.028, 6.557, 6.263], [7.668, 7.876, 12.867], [3.508, 5.725, 14.302], [13.224, 8.368, 9.344], [6.743, 2.405, 12.696], [9.901, 14.251, 13.368], [10.861, 9.287, 6.41], [8.422, 3.43, 6.267], [3.88, 2.171, 12.395], [14.62, 7.799, 2.474], [13.809, 11.226, 4.54], [1.916, 3.989, 2.48], [9.698, 2.805, 2.944], [9.595, 10.871, 0.468], [0.915, 11.87, 12.695], [8.861, 12.934, 9.497], [10.756, 7.496, 0.858], [0.511, 0.616, 0.333], [5.103, 12.93, 8.945], [6.379, 12.347, 4.567], [4.335, 9.602, 7.188], [0.541, 3.01, 6.819], [1.063, 10.092, 0.341], [11.797, 13.706, 7.23], [9.996, 6.058, 9.666], [2.812, 3.323, 8.585], [0.635, 2.075, 12.425], [2.34, 12.881, 5.457]], "Se": [[13.282, 7.137, 14.694], [3.977, 3.453, 0.951], [6.136, 2.42, 7.043], [8.662, 5.554, 11.857], [7.578, 2.603, 1.391], [11.92, 9.517, 3.961], [1.034, 4.899, 13.753], [10.194, 8.456, 13.208], [2.288, 6.564, 2.231], [4.855, 11.819, 11.546], [3.483, 8.899, 13.804], [5.173, 7.189, 4.605], [4.183, 10.907, 4.502], [9.481, 12.501, 6.987], [13.5, 10.028, 12.116], [6.497, 10.934, 7.594], [10.09, 11.732, 12.741], [2.004, 14.385, 3.238]], "Te": [[5.177, 8.037, 9.834], [12.526, 2.531, 12.077], [13.259, 5.454, 3.58], [11.859, 1.5, 1.559], [2.676, 11.553, 8.436], [0.244, 0.186, 6.82], [11.409, 13.673, 10.268], [9.774, 8.93, 9.488], [6.85, 10.551, 14.376], [7.172, 14.33, 12.49], [9.433, 13.556, 1.352], [8.52, 0.651, 4.524], [13.572, 11.434, 7.39], [12.019, 2.863, 5.565], [7.728, 5.774, 7.908], [1.338, 8.972, 4.91], [13.188, 11.376, 1.176], [11.895, 13.449, 4.241], [0.767, 14.6, 10.555], [4.521, 14.426, 6.192], [10.419, 4.723, 0.267], [4.304, 4.876, 11.555], [12.979, 6.254, 11.203], [12.162, 6.852, 7.102], [6.766, 6.497, 0.899], [3.507, 3.456, 4.795], [1.338, 7.924, 8.692], [7.981, 10.024, 3.455], [2.82, 13.952, 14.073], [9.189, 6.29, 4.067]]}}, "structure_as_vasp_had_left_it": {"cubic_cell_side_angstrom": 14.698, "positions_angstrom": {"P": [[7.353, 3.29, 10.33], [13.835, 3.951, 8.794], [10.662, 3.041, 9.096], [9.927, 1.672, 7.495], [8.453, 0.791, 9.053], [14.617, 8.528, 13.314], [0.87, 3.812, 10.109], [9.296, 2.111, 10.608], [12.687, 2.169, 9.58], [6.429, 1.65, 9.147]], "Sb": [[3.248, 12.558, 1.875], [13.664, 0.94, 4.26], [1.156, 6.064, 11.37], [3.883, 5.716, 6.409], [13.449, 13.381, 13.915], [7.322, 9.768, 10.618], [13.044, 4.063, 1.048], [3.232, 9.818, 11.395], [6.516, 5.237, 3.48], [8.171, 8.115, 5.887], [3.426, 0.753, 9.862], [6.091, 1.264, 3.154], [5.806, 9.042, 1.848], [6.03, 13.384, 1.829], [1.009, 6.547, 6.267], [7.651, 7.892, 12.855], [3.5, 5.73, 14.304], [13.206, 8.379, 9.358], [6.757, 2.428, 12.695], [9.913, 14.251, 13.361], [10.844, 9.279, 6.409], [8.423, 3.429, 6.249], [3.884, 2.173, 12.398], [14.591, 7.805, 2.48], [13.814, 11.213, 4.545], [1.901, 3.977, 2.471], [9.703, 2.805, 2.929], [9.604, 10.863, 0.476], [0.928, 11.87, 12.689], [8.854, 12.931, 9.507], [10.721, 7.483, 0.86], [0.532, 0.628, 0.342], [5.111, 12.934, 8.927], [6.388, 12.333, 4.56], [4.336, 9.574, 7.211], [0.536, 3.008, 6.806], [1.061, 10.086, 0.35], [11.795, 13.707, 7.232], [10.007, 6.056, 9.665], [2.818, 3.32, 8.572], [0.648, 2.09, 12.417], [2.347, 12.856, 5.456]], "Se": [[13.258, 7.141, 14.694], [3.98, 3.453, 0.952], [6.133, 2.42, 7.038], [8.656, 5.559, 11.857], [7.562, 2.608, 1.396], [11.932, 9.491, 3.955], [1.025, 4.877, 13.745], [10.184, 8.457, 13.199], [2.272, 6.557, 2.223], [4.872, 11.808, 11.543], [3.476, 8.899, 13.812], [5.163, 7.18, 4.594], [4.18, 10.902, 4.492], [9.474, 12.496, 6.992], [13.492, 10.029, 12.108], [6.504, 10.923, 7.577], [10.092, 11.725, 12.736], [2.008, 14.372, 3.238]], "Te": [[5.173, 8.036, 9.815], [12.518, 2.531, 12.076], [13.243, 5.445, 3.587], [11.869, 1.489, 1.546], [2.676, 11.547, 8.443], [0.243, 0.177, 6.82], [11.412, 13.667, 10.273], [9.795, 8.94, 9.485], [6.851, 10.554, 14.367], [7.173, 14.337, 12.485], [9.429, 13.555, 1.355], [8.52, 0.65, 4.523], [13.56, 11.415, 7.4], [12.013, 2.859, 5.557], [7.722, 5.771, 7.905], [1.338, 8.967, 4.911], [13.177, 11.389, 1.18], [11.879, 13.435, 4.246], [0.774, 14.585, 10.551], [4.525, 14.419, 6.193], [10.406, 4.703, 0.25], [4.296, 4.884, 11.542], [12.96, 6.244, 11.206], [12.152, 6.842, 7.106], [6.752, 6.497, 0.878], [3.498, 3.447, 4.793], [1.339, 7.918, 8.7], [7.986, 10.01, 3.45], [2.833, 13.942, 14.06], [9.177, 6.27, 4.054]]}}, "notes_on_the_results": {"why_null": "Values of youngs_modulus_gpa, bulk_modulus_gpa and shear_modulus_gpa that aren't known to be sound are left out."}, "run_times": ["melt and quench on a learned NEP in LAMMPS, and an anneal on PET-MAD-S 1.6, 6 runs (100 atoms): 698 to 1,430 s each on 4 vCPUs (AMD EPYC, Intel Xeon).", "r²SCAN+rVV10 relaxation in our DFT code, 5 runs (100 atoms): 108 to 324 s each on 8 vCPUs (AMD EPYC, Intel Xeon).", "r²SCAN optical spectrum and HSE06 levels in our DFT code, 5 runs (100 atoms): 116 to 131 s each on 16 vCPUs (AMD EPYC)."]}